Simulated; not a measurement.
{"formula": "NaCa2AcO4", "space_group": "I4/mmm", "property": "effective masses", "method": {"name": "r²SCAN without spin–orbit coupling or phonons, as the bare bands' conductivity masses, averaged over each edge's carriers at 300 K", "program": "The DFT code and BoltzTraP2 26.3.1", "known_error": "In our tests against HSE06 with spin–orbit coupling, r²SCAN's mean masses were 8% off for the electrons of 12 semiconductors and 13% off for the holes of nine, which were mostly too light."}, "notes": ["A carrier's mass is the harmonic mean over directions.", "The distance to the next band is the least at one k-point, among the states within 0.1 eV of the edge.", "Spin–orbit coupling on its heavy atoms can change the masses markedly.", "Coordinates of k are in the reciprocal axes of the conventional cell.", "The remaining notes are on the crystal's structure and ground state.", "The gap in r²SCAN is typically 20 to 30% too narrow, by our tests.", "With spin–orbit coupling a gap in r²SCAN is usually too narrow, so it needn't be nearer the real one than the gap without."], "structure": {"cell": {"a": 4.944, "c": 10.078}, "sites": [["Na", "2a", 0, 0, 0], ["Ca", "4d", 0, 0.5, 0.25], ["Ac", "2b", 0, 0, 0.5], ["O", "4c", 0, 0.5, 0], ["O", "4e", 0, 0, 0.252]], "relaxed_in": "r²SCAN", "starting_structure": "a calculated one from the Alexandria database"}, "values": {"electron_mass_mₑ": 0.66, "electron_masses_by_direction_mₑ": {"in the ab plane": 0.77, "along c": 0.52}, "electron_density_of_states_mass_mₑ": 1.2, "effective_density_of_conduction_states_at_300_K_per_cm3": 3.1e+19, "conduction_bottom_at": "zone-boundary point k = (0, 0, 1)", "distance_to_the_next_conduction_band_eV": 0.0, "hole_mass_mₑ": 0.77, "hole_masses_by_direction_mₑ": {"in the ab plane": 0.52, "along c": 47}, "hole_density_of_states_mass_mₑ": 7.5, "effective_density_of_valence_states_at_300_K_per_cm3": 5.2e+20, "valence_top_at": "Γ", "distance_to_the_next_valence_band_eV": 0.0}, "ground_state": {"method": "r²SCAN", "program": "dft", "energy_above_hull_meV_per_atom": 73, "magnetic_order": "none"}, "notes_on_the_results": {"notes": ["Two bands meet at the conduction bottom, to within 5 meV.", "Two bands meet at the valence top, to within 5 meV."]}, "run_times": {"this_property": ["r²SCAN single point with band energies, 3 runs (8 atoms, 75 k-points): from 5 s (bands at 1 k-point) to 16 s (bands at 186 k-points) on 4 vCPUs (Intel Xeon), summing to 30 s.", "r²SCAN single point with band energies, 4 runs (8 atoms, 75 k-points): from 9 s (bands at 250 k-points) to 12 s (bands at 320 k-points) on 16 vCPUs (Intel Xeon), summing to 39 s.", "BoltzTraP2, band interpolation and Boltzmann transport (8 atoms, 6 bands, 711 irreducible k-points): 44 s on 4 vCPUs (AMD EPYC).", "Together these used 15 vCPU-minutes."]}}